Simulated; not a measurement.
{"formula": "Sc3Cu9Ga2", "space_group": "Immm", "property": "orbital make-up of the electronic states", "method": {"name": "r²SCAN, with Löwdin's projections of the states", "program": "our DFT code", "known_error": "In our tests on 61 crystals, our DFT code and VASP agreed within 0.05 eV on a centre and 1 point on a share nine times in ten, but another choice of orbitals often changes a share by 10 to 60% of itself, and typically moves a centre by 0.1 eV, or by 0.3 for an early metal's d and 0.7 for a metal's p."}, "notes": ["Our DFT code projects the states on free atoms' orbitals, made orthogonal by Löwdin's method, and our own script averages over energy, so counts and shares are approximate.", "A shell's centre is the mean energy of the middle 80% of its filled states, over all its element's atoms, and its marks are the means around their 10% and 90% points. Its count includes its share of the bonds, so a formally empty shell has one too.", "Energies are from the Fermi level, and states are counted down to −12 eV, or −17 for Sc 3d, Ga 4s and Ga 4p. A shell may have gaps between its marks, so its centre is a mean and needn't be a level. Weight in a distant band can pull a mark far out, and the centre too.", "Densities of states are of both spins, and are converged to about 5%, except beside narrow peaks and in dips. Those at the Fermi level are averaged over about 0.1 eV, so beside a steep edge they take in its tail.", "The rest of the states lies in shells that aren't named, such as most elements' outer s, or in no orbital, as between the atoms. Most metals' empty p shells aren't projected on, so their neighbours' counts and shares take in part of that weight.", "The d shell of Sc is wide enough to take in part of the neighbours' states, so its weight in the filled states and at the Fermi level can be too high."], "values": {"filled_shells": {"Sc 3d": {"electrons_per_atom": 1.9, "centre_eV": -2.11, "lower_mark_eV": -5.1, "upper_mark_eV": -0.2}, "Cu 3d": {"electrons_per_atom": 9.7, "centre_eV": -3.29, "lower_mark_eV": -4.3, "upper_mark_eV": -2.1}, "Ga 4s": {"electrons_per_atom": 1.3, "centre_eV": -6.89, "lower_mark_eV": -9.4, "upper_mark_eV": -1.6}, "Ga 4p": {"electrons_per_atom": 2.9, "centre_eV": -3.4, "lower_mark_eV": -6.5, "upper_mark_eV": -0.5}}, "states_at_the_fermi_level_per_eV_per_atom": 0.47, "mean_states_per_eV_per_atom_in_ranges_from_the_fermi_level": {"−1.5 to 0 eV": 0.47, "−0.3 to 0 eV": 0.51, "0 to 0.3 eV": 0.48, "0 to 1.5 eV": 0.57}, "shares_at_the_fermi_level_percent": {"Sc 3d": 41, "Ga 4p": 16, "Cu 3d": 14, "Ga 4s": 1, "the rest": 28}, "states_at_the_fermi_level_per_eV_per_atom_of_its_element": {"Sc 3d": 0.9, "Cu 3d": 0.1, "Ga 4s": 0.037, "Ga 4p": 0.52}}, "structure": {"cell": {"a": 4.08, "b": 8.323, "c": 11.988}, "sites": [["Sc", "2a", 0, 0, 0], ["Sc", "4i", 0, 0, 0.2919], ["Cu", "2d", 0.5, 0, 0.5], ["Cu", "8l", 0, 0.285, 0.1319], ["Cu", "8l", 0, 0.3568, 0.3316], ["Ga", "4h", 0, 0.191, 0.5]], "relaxed_in": "r²SCAN", "starting_structure": "a calculated one from the Alexandria database"}, "ground_state": {"method": "r²SCAN", "program": "our DFT code", "energy_above_hull_meV_per_atom": 80, "magnetic_order": "none"}, "notes_on_the_results": {"notes": ["Within 1.5 eV of the Fermi level the density of states, per eV and atom and averaged over about 0.1 eV, is highest (0.66) at +0.65 eV. Within 1.5 eV of the Fermi level it is lowest (0.41) at −1.20 eV."]}, "run_times": {"this_property": ["Our DFT code, r²SCAN single point with density of states (14 atoms, 10×10×10 k-mesh, 18×18×18 k-mesh for the density of states): 2.8 min on 16 vCPUs (Intel Xeon)."]}}